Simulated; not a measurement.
{"formula": "Cd2Re2O7", "space_group": "I-4m2", "property": "relaxed structure and ground state", "method": {"name": "optB88-vdW", "program": "VASP 6.6.1", "in_general": "The crystal is relaxed with density functional theory in VASP, a plane-wave PAW code, using optB88-vdW, a nonlocal van der Waals functional, with spin. DFT starts from a learned potential's guess (PET-MAD or PET-OMat) where that lies near the starting structure, and from the starting structure too where the guess goes far. A few collinear magnetic orders are tried wherever a moment survives, and the relaxation keeps the starting symmetry unless such an order lowers it. All this is at 0 K, for perfectly ordered crystals, without zero-point energy, spin–orbit coupling or a Hubbard U. VASP gives the energies, forces and stresses, and our own optimiser moves the atoms and the cell, with the stress corrected for the finite cutoff."}, "structure": {"cell": {"a": 7.291, "c": 10.349}, "sites": [["Cd", "8i", 0.2387, 0, 0.863], ["Re", "8i", 0.2506, 0, 0.3757], ["O", "2a", 0, 0, 0], ["O", "2c", 0, 0.5, 0.25], ["O", "4e", 0, 0, 0.2938], ["O", "4f", 0, 0.5, 0.5808], ["O", "8g", 0.3198, 0.3198, 0], ["O", "8h", 0.2993, 0.7993, 0.25]], "relaxed_in": "optB88-vdW", "starting_structure": "a measured one from the Crystallography Open Database", "before_relaxation": {"space_group": "Fd-3m", "origin_choice": 2, "cell": {"a": 10.219}, "sites": [["Cd", "16c", 0, 0, 0], ["Re", "16d", 0.5, 0.5, 0.5], ["O", "8a", 0.125, 0.125, 0.125], ["O", "48f", 0.4411, 0.125, 0.125]]}}, "values": {"volume_Å3_per_atom": 12.5, "density_g_per_cm3": 8.56, "formation_energy_eV_per_atom": -1.588, "band_gap_eV": 0.0, "magnetic_order": "none"}, "measured": ["Measured at an unlisted temperature, in space group Fd-3m: a = 10.219 Å (Donohue et al., Inorganic Chemistry 4, 1152, 1965; COD 4344503). The relaxed volume is 3.1% larger. The relaxed crystal is less symmetric than the measured one: its cell's shape differs by strains of up to 0.2%, and its atoms are displaced by up to 0.23 Å."], "notes_on_the_results": {"notes": ["Relaxed Cd₂Re₂O₇: space group I-4m2, 22 atoms in the primitive cell, 12.50 Å³ per atom, 8.56 g/cm³", "The crystal began in space group Fd-3m with 22 atoms in the primitive cell, and lost some of that symmetry.", "Neighbours: Cd has 8 O (5 at 2.24 to 2.49 and 3 at 2.79 to 2.95 Å). Re has 6 O at 1.87 to 2.01 Å [ReO₆ octahedron, angles 84 to 96°]. O1 and O2 have 4 Cd at 2.24 Å. O3 and O6 have 2 Re at 1.99 to 2.01 Å (130 to 134° apart) and 2 Cd at 2.38 to 2.49 Å. O4 and O5 have 2 Re at 1.87 to 1.91 Å (146 to 152° apart) and 2 Cd at 2.79 to 2.95 Å. The shortest Cd–Cd distance is 3.48 Å, Cd–Re 3.53 Å and Re–Re 3.64 Å.", "Formation energy: −1.588 eV per atom, from hcp Cd (space group P6_3/mmc), hcp Re (space group P6_3/mmc) and O₂ molecules.", "Magnetism: no moments. This structure was reached by a start whose moments died as it relaxed, and no other start with spin was tried on it.", "This is the lowest state found from 14 collinear starts. On the structure relaxed from parallel spins, rougher runs with fewer k-points give the states these energies in meV per Re, by the share of Re–Re pairs that are opposed: 1/3 at 3.65 Å and 2/3 at 6.32 Å (0.6 μB on Re), −7.4; parallel (0.3 μB on Re), 0; 2/3 at 3.65 Å and 2/3 at 6.32 Å (0.4 μB on Re), +1.9; half at 3.65 Å and half at 6.32 Å (0.4 μB on Re), +2.1. With each relaxed and with the full k-points, this state lies 113 meV per Re below parallel spins. Parallel spins relaxed to another structure, so that difference includes the change of structure. The list leaves out further states, from +12.6 up.", "Band gap (optB88-vdW): none, as the valence and conduction bands overlap, by at least 0.30 eV. The density of states at the Fermi level, averaged over about 0.1 eV, is 0.24 per eV per atom."]}, "run_times": {"this_calculation": ["VASP, optB88-vdW single point, 22 runs: from 45 s (22 atoms, 3×3×3 k-mesh, spin-polarised, light settings) to 41 min (44 atoms, 32 k-points, spin-polarised, light settings) on 32 vCPUs, summing to 2.4 h.", "The learned potential PET-OMat, finite-difference Hessian to precondition DFT's relaxation, 5 runs: from 10 s to 13 s (both of those: 22 atoms) on 4 vCPUs (AMD EPYC), summing to 59 s.", "VASP, optB88-vdW relaxation, 8 runs: from 2.9 min (22 atoms, 4×4×4 k-mesh, 3 steps) to 2.1 h (44 atoms, 36 k-points, spin-polarised, 10 steps) on 32 vCPUs (AMD EPYC), summing to 7.3 h.", "VASP, optB88-vdW single point with band energies (22 atoms, 200 k-points, bands at 230 k-points): 9.1 min on 32 vCPUs (AMD EPYC).", "Together these used 316 vCPU-hours."]}}